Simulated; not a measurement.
{"formula": "BP", "space_group": "F-43m", "property": "a dopant's or impurity's charge states, levels and formation energy", "of": {"defect": "interstitial F"}, "series": ["Guests between the atoms in BP (F-43m)", "F between the atoms in different crystals"], "results": {"r²SCAN": {"method": {"name": "r²SCAN supercell at one k-point, searched from several starting structures in PBEsol, corrected for its size, and set against HSE06's band edges, with the energies of the states that are stable or nearly so from a larger supercell of 128 atoms at four k-points", "program": "VASP 6.6.1 for the supercells and the alignment of the band edges, and our DFT code for the host's permittivities, gap in HSE06 and competing phases, with our own scripts for the search, the relaxations and the size correction", "known_error": "As it's run here, against 10 measured levels of interstitials (all in Si or Ge), this method was 0.08 eV off on average, or 7% of the gap (18% at worst), where guessing mid-gap is 27% off. Any that it didn't find in the gap (2) count as at its edge. That passed our mark. The tests of the method as it's run here weren't blind: the calculation, and our rules for which values count, were refined after results on those cases had been seen, though nothing was fitted to them. Formation energies were checked only for 8 interstitial 3d metals in Si, and were 0.43 eV (16%) from measured ones on average, and mostly too low.", "formation_energies": "They are VASP's, all raised by 0.03 eV, which is our DFT code's difference from it on single points at a charge of +1, each with its own elements. That is because VASP's PAW files here are lighter."}, "values": {"host_band_gap_in_HSE06_eV": 1.96, "stable_charges": [1, 0, -1], "transition_levels": [{"charges": "+1/0", "above_valence_band_eV": 1.13, "below_conduction_band_eV": 0.83}, {"charges": "0/-1", "above_valence_band_eV": 1.71, "below_conduction_band_eV": 0.26}], "formation_energy_with_fermi_level_at_valence_band_top_eV": {"+1": 4.22, "0": 5.35, "-1": 7.05}, "formation_energy_with_fermi_level_in_mid_gap_eV": 5.2, "growth_for_these_energies": {"favours_the_defect": "most", "chemical_potentials_from_elements_at_0_K_eV": {"F": -3.68}, "in_equilibrium_with": ["elemental P", "solid BF₃ from the Materials Project"]}, "unpaired_electrons": {"+1": 0, "0": 1, "-1": 0}}, "bader_charges": {"method": "Bader's partition of r²SCAN's density in our DFT code, on VASP's structures and spins, in units of e. They are usually much smaller than formal charges.", "by_the_cell's_charge": {"+1": {"guest": -0.9, "nearest_neighbours": [{"element": "B", "count": 1, "mean_charge": 0.87}, {"element": "P", "count": 1, "mean_charge": -0.33}]}, "0": {"guest": -0.88, "nearest_neighbours": [{"element": "B", "count": 1, "mean_charge": 1.0}]}, "−1": {"guest": -0.83, "nearest_neighbours": [{"element": "B", "count": 6, "mean_charge": 0.7}, {"element": "P", "count": 4, "mean_charge": -0.34}]}}}, "second_code": {"method": "Our DFT code repeated the stable states in r²SCAN as single points on VASP's structures and spins, with its own PAW files and its own energies of the elements. It then searched each for a lower electronic state, with the spin free and the atoms held. The structures, the band edges, any change in a larger supercell and any hydrogen-like estimate are taken from the first calculation, so those aren't checked.", "levels_above_valence_band": {"(+1/0)": {"VASP_eV": 1.13, "dft_eV": 1.14, "difference_as_percent_of_the_gap": 0.3}, "(0/−1)": {"VASP_eV": 1.71, "dft_eV": 1.7, "difference_as_percent_of_the_gap": -0.2}}, "formation_energy_from_the_elements_in_mid_gap": {"VASP_eV": 1.49, "dft_eV": 1.52, "difference_as_percent": 1.9}, "search_by_charge": {"+1": "It found no state more than 0.05 eV lower.", "0": "It found no state more than 0.05 eV lower.", "−1": "It found no state more than 0.05 eV lower."}}, "g0w0": {"method": "Our DFT code ran G₀W₀ from r²SCAN, without spin–orbit coupling, on the host's own cell, with a k-mesh of 5×5×5, and on the defect's closed shells, with the supercell's 54 sites and one k-point. A closed shell's quasiparticle gives the level with the atoms held, and our own code corrects that for the cell's size, taking its charge as a point. VASP's energy of the relaxation that follows is added where an electron leaves, and subtracted where one arrives. A level that takes several electrons at once is the mean of its steps. These levels weren't converged in the cell's size or checked against measurements, and a d or f level can depend strongly on the functional from which G₀W₀ starts.", "host's_gap_eV": 2.16, "levels": {"(+1/0)": {"r²SCAN's_level_as_percent_of_HSE06's_gap": 58, "G₀W₀'s_level_above_its_valence_band_eV": 1.28, "as_percent_of_its_gap": 60, "steps": [{"from_charge": 1, "to_charge": 0, "G₀W₀'s_level_with_the_atoms_held_eV": 1.87, "r²SCAN's_relaxation_energy_eV": 0.3, "change_in_a_larger_supercell_eV": -0.28}]}}}}, "HSE06": {"method": {"name": "HSE06 supercell at one k-point, with the atoms relaxed from where r²SCAN left them after a search in PBEsol, and corrected for its size, with r²SCAN's changes of energy in a larger supercell of 128 atoms at four k-points", "program": "Our DFT code, after the semilocal runs in VASP 6.6.1, with our own scripts for the search, the relaxations and the size correction", "known_error": "As it's run here, against 9 measured levels of interstitials (all in Si or Ge), this method was 0.13 eV off on average, or 12% of the gap (28% at worst), where guessing mid-gap is 26% off. Any that it didn't find in the gap (2) count as at its edge. That missed our pass mark, since it lacked over a fifth of the levels. It gave no value for 1 more. The tests of the method as it's run here weren't blind: the calculation, and our rules for which values count, were refined after results on those cases had been seen, though nothing was fitted to them."}, "values": {"host_band_gap_eV": 1.96, "stable_charges": [1, 0, -1], "transition_levels": [{"charges": "+1/0", "above_valence_band_eV": 1.13, "below_conduction_band_eV": 0.83}, {"charges": "0/-1", "above_valence_band_eV": 1.59, "below_conduction_band_eV": 0.37}]}}, "DD-RSH-CAM": {"method": {"name": "DD-RSH-CAM supercell at one k-point, with the atoms relaxed from where r²SCAN left them after a search in PBEsol, and corrected for its size, with r²SCAN's changes of energy in a larger supercell of 128 atoms at four k-points", "program": "Our DFT code, after the semilocal runs in VASP 6.6.1, with our own scripts for the search, the relaxations and the size correction", "known_error": "As it's run here, against 9 measured levels of interstitials (all in Si or Ge), this method was 0.23 eV off on average, or 20% of the gap (54% at worst), and mostly too high, where guessing mid-gap is 26% off. Any that it didn't find in the gap (2) count as at its edge. That missed our pass mark, since it lacked over a fifth of the levels. It gave no value for 1 more. The tests of the method as it's run here weren't blind: the calculation, and our rules for which values count, were refined after results on those cases had been seen, though nothing was fitted to them."}, "values": {"host_band_gap_eV": 1.95, "stable_charges": [1, 0, -1], "transition_levels": [{"charges": "+1/0", "above_valence_band_eV": 1.14, "below_conduction_band_eV": 0.81}, {"charges": "0/-1", "below_conduction_band_eV": 0.28}]}}}, "formation_energy_from_the_elements_in_mid_gap": {"about": "The guest comes from its element at 0 K, and any atom that it replaces returns to its own, so no compound limits their chemical potentials. The Fermi level is in the middle of HSE06's gap, and each method has its own lowest charge there. The elements have r²SCAN's structures and magnetic orders in each method, but for weak moments and moves worth under 0.05 eV, and any change that r²SCAN found in a larger supercell is added in each. Unless it's noted otherwise, the r²SCAN and rev-vdW-DF2 values are VASP's, shifted by our DFT code's difference from it on single points in r²SCAN. The HSE06 value comes from the same code and supercells as its levels, with no dispersion forces. The rev-vdW-DF2 value comes from single points in VASP on r²SCAN's structures and spins, at each charge within 0.5 eV of the lowest in r²SCAN. HSE06's and rev-vdW-DF2's formation energies haven't been checked against measurements.", "r²SCAN": {"program": "VASP, shifted towards our DFT code", "charge": 1, "energy_eV": 1.52}, "HSE06": {"program": "our DFT code", "charge": 1, "energy_eV": 1.68, "by_charge_with_fermi_level_at_valence_band_top_eV": {"+1": 0.69, "0": 1.82, "−1": 3.41}}, "rev-vdW-DF2": {"program": "VASP, shifted towards our DFT code", "charge": 1, "energy_eV": 1.54}, "agreement": {"on_the_sign": "they agree", "spread_eV": 0.16, "spread_as_percent_of_the_mean_size": 10}}, "explaining_quantities": {"about": "These are for the first supercell, and the charges that came out stable, except those whose energy is only an estimate. Each functional relaxes from the last one's structure, and stops once it's predicted to gain under 8 meV more (16 in r²SCAN, after its first step), so distances may be a few hundredths of an Å off its own minimum, or still the last one's. One k-point can split bonds that should be equal, by as much as 6% for a soft centre in a narrow gap, and so a splitting of that size doesn't show a real distortion. A guest's move off its site may be false too. Orbitals are Kohn–Sham ones at the supercell's one k-point, which misses the band edges, and count from that functional's own valence-band top with no correction for the cell's charge, so they aren't transition levels. The nearest atoms needn't all be bonded.", "host_band_edges_on_r²SCAN's_structure_with_the_mean_potentials_aligned": {"r²SCAN": {"valence_band_top_eV": 0.0, "conduction_band_bottom_eV": 1.44}, "HSE06": {"valence_band_top_eV": -0.38, "conduction_band_bottom_eV": 1.58}}, "host_static_permittivity_in_r²SCAN_principal_values": [8.8, 8.8, 8.8], "r²SCAN": {"moments_and_shares": "within VASP's atomic spheres", "by_charge": {"+1": {"no_atom_moved_in_this_functional": true, "nearest_atoms_Å": {"B": [2.49], "P": [1.71, 2.29]}, "largest_move_of_a_host_atom_Å": 0.56, "the_cell's_moment_μB": 0, "highest_filled_orbital": {"eV": -0.53, "percent_on_the_guest": 0}, "lowest_empty_orbital": {"eV": 1.57, "percent_on_the_guest": 8}}, "0": {"no_atom_moved_in_this_functional": true, "nearest_atoms_Å": {"B": [1.43, 2.47], "P": [1.85, 2.31]}, "largest_move_of_a_host_atom_Å": 0.76, "the_cell's_moment_μB": 1, "moment_on_the_guest_μB": 0.04, "highest_filled_orbital": {"eV": 0.91, "percent_on_the_guest": 7}, "lowest_empty_orbital": {"eV": 1.89, "percent_on_the_guest": 6}}, "-1": {"no_atom_moved_in_this_functional": true, "nearest_atoms_Å": {"P": [2.01, 2.02, 2.02, 2.04], "B": [2.29, 2.32, 2.33, 2.33, 2.33, 2.37]}, "largest_move_of_a_host_atom_Å": 0.07, "the_cell's_moment_μB": 0, "highest_filled_orbital": {"eV": -0.23, "percent_on_the_guest": 0}, "lowest_empty_orbital": {"eV": 2.09, "percent_on_the_guest": 1}}}}, "HSE06": {"moments_and_shares": "Hirshfeld's and Voronoi's, in our DFT code", "by_charge": {"+1": {"nearest_atoms_Å": {"B": [2.49], "P": [1.69, 2.29]}, "largest_move_of_a_host_atom_Å": 0.55, "the_cell's_moment_μB": 0, "highest_filled_orbital": {"eV": -0.6, "percent_on_the_guest": 0}, "lowest_empty_orbital": {"eV": 2.17, "percent_on_the_guest": 4}}, "0": {"nearest_atoms_Å": {"B": [1.42, 2.47], "P": [1.84, 2.31]}, "largest_move_of_a_host_atom_Å": 0.76, "the_cell's_moment_μB": 1, "moment_on_the_guest_μB": 0.04, "highest_filled_orbital": {"eV": 1.01, "percent_on_the_guest": 4}, "lowest_empty_orbital": {"eV": 2.39, "percent_on_the_guest": 3}}, "-1": {"no_atom_moved_in_this_functional": true, "nearest_atoms_Å": {"P": [2.01, 2.02, 2.02, 2.04], "B": [2.29, 2.32, 2.33, 2.33, 2.33, 2.37]}, "largest_move_of_a_host_atom_Å": 0.07, "the_cell's_moment_μB": 0, "highest_filled_orbital": {"eV": -0.32, "percent_on_the_guest": 0}, "lowest_empty_orbital": {"eV": 2.63, "percent_on_the_guest": 1}}}}, "DD-RSH-CAM": {"moments_and_shares": "Hirshfeld's and Voronoi's, in our DFT code", "by_charge": {"+1": {"nearest_atoms_Å": {"B": [1.45, 2.49], "P": [1.65, 2.31]}, "largest_move_of_a_host_atom_Å": 0.53, "the_cell's_moment_μB": 0, "highest_filled_orbital": {"eV": -0.59, "percent_on_the_guest": 0}, "lowest_empty_orbital": {"eV": 2.25, "percent_on_the_guest": 4}}, "0": {"nearest_atoms_Å": {"B": [1.4, 2.47], "P": [1.81, 2.32]}, "largest_move_of_a_host_atom_Å": 0.74, "the_cell's_moment_μB": 1, "moment_on_the_guest_μB": 0.04, "highest_filled_orbital": {"eV": 1.03, "percent_on_the_guest": 4}, "lowest_empty_orbital": {"eV": 2.42, "percent_on_the_guest": 3}}, "-1": {"nearest_atoms_Å": {"P": [2.0, 2.0, 2.02, 2.03], "B": [2.29, 2.32, 2.33, 2.33, 2.33, 2.36]}, "largest_move_of_a_host_atom_Å": 0.06, "the_cell's_moment_μB": 0, "highest_filled_orbital": {"eV": -0.32, "percent_on_the_guest": 0}, "lowest_empty_orbital": {"eV": 2.61, "percent_on_the_guest": 0}}}}}, "structure": {"host": {"relaxed_in": "r²SCAN", "relaxed_by": "our DFT code", "cell": {"a": 4.536}, "sites": [["B", "4a", 0, 0, 0], ["P", "4c", 0.25, 0.25, 0.25]], "starting_structure": "a measured one from the Crystallography Open Database"}, "defect_in_r²SCAN": {"supercell_vectors_Å": [[-6.804, 0.0, 6.804], [0.0, 6.804, 6.804], [-6.804, 6.804, 0.0]], "the_16_nearest_atoms_from_the_guest_by_charge_Å": {"+1": [["B", -0.57, -0.6, -1.2], ["P", 1.19, 1.16, 0.43], ["P", -1.6, -1.63, 0.11], ["B", -0.23, 2.07, 1.37], ["B", 2.09, -0.27, 1.36], ["P", -1.46, 0.81, -2.16], ["P", 0.85, -1.49, -2.15], ["B", -2.55, -0.33, 1.26], ["P", -1.38, 0.81, 2.38], ["B", -0.3, -2.58, 1.26], ["P", 0.84, -1.41, 2.38], ["B", 1.99, 1.96, -1.05], ["B", -2.54, 1.94, -0.96], ["B", 1.98, -2.57, -0.96], ["P", -1.39, 3.1, 0.15], ["P", 3.13, -1.43, 0.15]], "0": [["B", -0.57, -0.6, -1.16], ["P", 1.26, 1.23, 0.57], ["P", -1.62, -1.65, 0.11], ["B", -0.3, 2.01, 1.4], ["B", 2.04, -0.33, 1.39], ["P", -1.5, 0.77, -2.15], ["P", 0.81, -1.52, -2.14], ["P", -1.44, 0.77, 2.4], ["B", -2.59, -0.37, 1.27], ["P", 0.8, -1.47, 2.39], ["B", -0.34, -2.62, 1.27], ["B", 1.96, 1.93, -1.03], ["B", -2.58, 1.9, -0.95], ["P", -1.43, 3.05, 0.17], ["B", 1.94, -2.61, -0.95], ["P", 3.08, -1.46, 0.17]], "-1": [["P", 1.18, 1.17, -1.14], ["P", -1.17, -1.18, -1.14], ["P", -1.16, 1.15, 1.19], ["P", 1.17, -1.17, 1.19], ["B", 0.0, -0.01, -2.29], ["B", 0.01, 2.32, 0.04], ["B", -2.33, -0.01, 0.04], ["B", 0.0, -2.33, 0.04], ["B", 2.33, 0.0, 0.04], ["B", 0.0, -0.01, 2.37], ["P", -1.13, 1.12, -3.38], ["P", 1.14, -1.14, -3.38], ["P", -1.13, 3.41, -1.1], ["P", -3.41, 1.13, -1.1], ["P", 3.42, -1.14, -1.1], ["P", 1.14, -3.42, -1.1]]}}}, "notes": {"on all the methods": ["Charges from +1 to −1 were calculated, in a supercell of 54 atoms whose images lie 9.6 Å apart. There, at one mean-value k-point, away from Γ, VASP relaxed 51 defect structures with PBEsol, and then, with r²SCAN, the best at each charge that the defect held. A relaxation stops, often at its first step in the second functional, once it is predicted to gain under 4 meV more in the first or 8 meV in the second (16 after its first step), and that gain is counted. One that runs out of steps may have up to 50 meV left. The size correction (after Kumagai and Oba) uses a static permittivity of 8.8. Of the structures in PBEsol, 36 began from random places, at charges of +1, 0 and −1, and three of these came to no usable end. Where PBEsol left other forms near the best there, the lowest few were relaxed in r²SCAN too. Last, four in PBEsol began from the best structure of a nearby charge. That stage found no clearly lower state that is counted. Since the first supercell's size can decide between close structures, three more of them, at a charge of +1, were relaxed in r²SCAN in a larger one too. No clearly lower state came of that.", "Only its likeliest places and some random ones were calculated, so a lower one may have been missed.", "A guest that takes a host atom's site, and leaves that atom between the others, can count as this defect too, but the search often misses such forms. The values aren't compared with those of the two as separate defects, which may cost less.", "Only the nearest neighbours are listed, so longer bonds may be left out.", "Every value leaves out spin–orbit coupling, which in r²SCAN hardly changes the host's gap.", "The host was relaxed with its symmetry kept. On a coarser k-mesh that both codes took, VASP's gap with the supercell's PAW files differs from our DFT code's in HSE06 by −0.009 eV (−0.5%), and in DD-RSH-CAM by +0.012 eV (+0.6%).", "DD-RSH-CAM's share of exact exchange comes from the electronic permittivity in r²SCAN, and wasn't made self-consistent. Fitted to the screening in the random-phase approximation on r²SCAN's bands, its inverse range is 1.42 Å⁻¹.", "The search can still miss a lower structure. In 91 settled defects of a random sample, twelve further random starting structures at each charge that they held lowered the least energy at some Fermi level by over 0.1 eV in 11, in r²SCAN's first supercell. The median of those falls was 0.4 eV (17% of the gap), and the largest 1.9 eV. Counting unstable charges too, 27 of 424 states fell by over 0.1 eV. This record's values include no such further random structures.", "To scale any error here, 0.1 eV is 5.1% of this crystal's gap in HSE06. The tests and other runs of ours that the methods' notes cite mostly used earlier builds of the programs."], "on r²SCAN": ["Aligned by the mean electrostatic potential, HSE06's valence-band top lies 0.38 eV below r²SCAN's, and its conduction-band bottom 0.14 eV above r²SCAN's, whose gap is 1.44 eV with the supercell's settings. Unless it is said below, a deep level stays put while those edges move, so its depth changes by that edge's shift.", "With r²SCAN, VASP also relaxed the states that are stable or nearly so in a larger supercell, of 128 atoms whose images lie 12.8 Å apart, and corrected them likewise. That changed their energies by +0.29 eV at +1, +0.01 eV at 0 and −0.10 eV at −1. In that cell they and the perfect crystal were last relaxed with four k-points in place of one, which by itself changed their energies by up to 0.07 eV. The results include those changes, while the structures and the relaxation that follows a capture are the first cell's. Any other charge takes the change of the nearest one that was repeated. Counting from the valence-band top, the first cell alone gave (+1/0) at 1.41 eV; (0/−1) at 1.81 eV. A still larger cell might move (+1/0), (0/−1) and the formation energy by up to as much again, either way.", "At a charge of −1, it has 4 P at 2.01 to 2.04 Å and 6 B at 2.29 to 2.37 Å. At a charge of 0, with one unpaired electron and 38% of the atoms' spin on one P, it has 1 B at 1.43 Å, and one P atom has moved 0.8 Å away from it, and two P have formed a bond of 2.56 Å.", "From its element at 0 K, whatever else that would form, it costs 3.68 eV less.", "At a charge of −1 the defect can capture a hole from the valence-band top, which frees 1.71 eV. Its luminescence isn't settled, since with the atoms held the charge of 0 didn't stay on the defect, so these numbers are only for information. By the forces that set off that motion, the phonons' mean energy is 21 meV, and so the Huang–Rhys factor is 68. That makes the band 0.42 eV wide at half its height in the cold, and 0.67 eV at 300 K. The two states' parabolas cross 0.01 eV up, which is the classical barrier to capture without light. Any error in HSE06's gap passes into these energies.", "F₂ is taken as no richer than at 1000 K and 1 bar, and all else is at 0 K.", "The chemical potentials rest on energies at 0 K in r²SCAN, by our DFT code, of the elements, the host and any competing phases, each relaxed within its symmetry and searched for lower magnetic states in small cells. Those phases were picked from lists of known and predicted crystals by earlier calculations and learned potentials' estimates, so one may have been missed. Unmeasured cells that seem to be only the host with a little of the guest weren't counted.", "The potentials depend on a compound that is made of molecules, and is counted as a solid at 0 K. If it's a gas in a real growth, the defect's cost could differ by an eV or more."], "on HSE06": ["Our DFT code then relaxed the perfect cell and three of the defect's structures in HSE06, on the same lattice. The perfect cell's atoms hardly moved. The valence-band top is the perfect cell's highest level, moved by HSE06's step from its k-point to the true top, and the gap of 2.0 eV is HSE06's by our DFT code.", "At each structure's end our DFT code searched for a lower electronic state, with the net spin free. The atoms were held in that search, so it can miss a state that is lower only once they have moved. For the states that count it found none more than 0.03 eV lower.", "With r²SCAN, VASP also relaxed the states that are stable or nearly so in a larger supercell, of 128 atoms whose images lie 12.8 Å apart, and corrected them likewise. That changed their energies by +0.29 eV at +1, +0.01 eV at 0 and −0.10 eV at −1. In that cell they and the perfect crystal were last relaxed with four k-points in place of one, which by itself changed their energies by up to 0.07 eV. HSE06 wasn't run in that cell, and its energies at those charges are given the same changes. A still larger cell might move a level by up to as much again, either way. Any other charge takes the change of the nearest one that was repeated.", "As the Fermi level rises through the gap, the defect's charge goes from +1 to 0, then −1. (+1/0) lies 1.13 eV above the valence-band top and 0.83 eV below the conduction-band bottom. (0/−1) lies 1.59 eV above the valence-band top and 0.37 eV below the conduction-band bottom.", "Counting from the valence-band top, the study from r²SCAN's energies, in the same gap, has (+1/0) at 1.13 eV; (0/−1) at 1.71 eV.", "At a charge of −1, it has 4 P at 2.01 to 2.04 Å and 6 B at 2.29 to 2.37 Å. At a charge of 0, with one unpaired electron and 33% of the atoms' spin on one P, it has 1 B at 1.42 Å, and one P atom has moved 0.8 Å away from it.", "The defect's own relaxation in HSE06 gained 0.02 eV at +1, 0.01 eV at 0 and 0.00 eV at −1.", "At a charge of −1 the defect can capture a hole from the valence-band top, which frees 1.59 eV. Its luminescence isn't settled, since with the atoms held the charge of 0 didn't stay on the defect, so these numbers are only for information. By the forces that set off that motion, the phonons' mean energy is 21 meV, and so the Huang–Rhys factor is 81. The two states' parabolas cross 0.00 eV up, which is the classical barrier to capture without light. Any error in HSE06's gap passes into these energies.", "The search can miss holes that are trapped on separate anions, and the hybrid was given a further start for them only where its notes say so, on one choice of atoms. So a state with several holes may lie lower than any here, by some tenths of an eV or more, which would move or add levels on the valence band's side."], "on DD-RSH-CAM": ["Our DFT code then relaxed the perfect cell and three of the defect's structures in DD-RSH-CAM, on the same lattice. The perfect cell's atoms hardly moved. The valence-band top is the perfect cell's highest level, moved by DD-RSH-CAM's step from its k-point to the true top, and the gap of 2.0 eV is DD-RSH-CAM's by our DFT code. DD-RSH-CAM's share of exact exchange falls from 100% at short range to 11% at long range, which is the inverse of the crystal's electronic permittivity, and is half way between at 0.3 Å.", "At each structure's end our DFT code searched for a lower electronic state, with the net spin free. The atoms were held in that search, so it can miss a state that is lower only once they have moved. For the states that count it found none more than 0.03 eV lower.", "With r²SCAN, VASP also relaxed the states that are stable or nearly so in a larger supercell, of 128 atoms whose images lie 12.8 Å apart, and corrected them likewise. That changed their energies by +0.29 eV at +1, +0.01 eV at 0 and −0.10 eV at −1. In that cell they and the perfect crystal were last relaxed with four k-points in place of one, which by itself changed their energies by up to 0.07 eV. DD-RSH-CAM wasn't run in that cell, and its energies at those charges are given the same changes. A still larger cell might move a level by up to as much again, either way. Any other charge takes the change of the nearest one that was repeated.", "Counting from the valence-band top, the study from r²SCAN's energies, in HSE06's gap of 2.0 eV, has (+1/0) at 1.13 eV; (0/−1) at 1.71 eV. That puts (+1/0) 0.83 eV and (0/−1) 0.25 eV below HSE06's conduction-band bottom.", "At a charge of −1, it has 4 P at 2.01 Å and 6 B at 2.29 to 2.36 Å. At a charge of 0, with one unpaired electron and 32% of the atoms' spin on one P, it has 1 B at 1.40 Å, and one P atom has moved 0.7 Å away from it. At a charge of +1, it has 1 B at 1.45 Å and 1 P at 1.65 Å.", "The defect's own relaxation in DD-RSH-CAM gained 0.04 eV at +1, 0.03 eV at 0 and 0.01 eV at −1.", "Its luminescence isn't settled, since with the atoms held the charge of 0 didn't stay on the defect, so these numbers are only for information. By the forces that set off that motion, the phonons' mean energy is 20 meV, and so the Huang–Rhys factor is 82. That makes the band 0.43 eV wide at half its height in the cold, and 0.71 eV at 300 K. The two states' parabolas cross 0.00 eV up, which is the classical barrier to capture without light. Any error in DD-RSH-CAM's gap passes into these energies.", "The search can miss holes that are trapped on separate anions, and the hybrid was given a further start for them only where its notes say so, on one choice of atoms. So a state with several holes may lie lower than any here, by some tenths of an eV or more, which would move or add levels on the valence band's side."]}, "run_times": ["HSE06 single point, with a search for lower states, in our DFT code, 2 runs (54 to 55 atoms): 88 to 165 s each on 8 vCPUs (AMD EPYC, Intel Xeon).", "HSE06 relaxation, with a search for lower states, in our DFT code, 5 runs (54 to 55 atoms): 37 to 500 s each on 8 vCPUs (AMD EPYC, Intel Xeon).", "HSE06 band edges of the host in our DFT code (2 atoms): 6 s on 16 vCPUs (AMD EPYC).", "DD-RSH-CAM single point, with a search for lower states, in our DFT code, 2 runs (54 to 55 atoms): 183 to 195 s each on 8 vCPUs (AMD EPYC).", "DD-RSH-CAM relaxation, with a search for lower states, in our DFT code, 5 runs (54 to 55 atoms): 42 to 502 s each on 8 vCPUs (AMD EPYC, Intel Xeon).", "DD-RSH-CAM band edges of the host in our DFT code (2 atoms): 7 s on 16 vCPUs (AMD EPYC).", "HSE06 single point of a reference in our DFT code (2 atoms): 5 s on 8 vCPUs (AMD EPYC).", "r²SCAN single point, with a search for lower states, in our DFT code, 4 runs (54 to 55 atoms): 23 to 57 s each on 8 vCPUs (AMD EPYC, Intel Xeon).", "r²SCAN single point of a reference in our DFT code (2 atoms): 5 s on 8 vCPUs (AMD EPYC).", "G₀W₀ of the host in our DFT code (2 atoms): 7 s on 16 vCPUs (AMD EPYC).", "G₀W₀ of a doped supercell in our DFT code (55 atoms): 23 s on 16 vCPUs (AMD EPYC)."]}